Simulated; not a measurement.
{"formula": "PdSbSe", "space_group": "P2_13", "property": "vacancy", "of": {"defect": "Pd vacancy", "charge": 0}, "method": {"name": "r²SCAN supercell, relaxed in a fixed cell", "program": "dft", "known_error": "In 25 pure metals the vacancy's energy was 0.3 eV from the measured one on average and up to 1.1 eV off; no alloy or metallic compound was checked, and of magnetic compounds only two oxides, whose O vacancies were 0.3 and 0.9 eV too high."}, "notes": ["It is in a supercell of 48 atoms that repeats every 11.1 Å.", "In the compound the chemical potential of Pd is at most its element's, and wherever it is lower, the vacancy costs less by as much.", "The values leave out spin–orbit coupling."], "structure": {"cell": {"a": 6.389}, "sites": [["Pd", "4a", 0.2515, 0.2515, 0.2515], ["Sb", "4a", 0.6283, 0.6283, 0.6283], ["Se", "4a", 0.8675, 0.8675, 0.8675]], "relaxed_in": "r²SCAN", "starting_structure": "a measured one from the Crystallography Open Database"}, "values": {"formation_energy_with_its_atom_put_in_its_element_eV": 1.56, "the_same_with_no_atom_moved_eV": 1.67, "element_as": "fcc Pd (space group Fm-3m, ferromagnetic in r²SCAN, unlike the real metal; the moments lower that metal by about 10 meV per Pd atom)", "change_of_net_moment_muB": 0.0}, "ground_state": {"method": "r²SCAN", "program": "dft", "energy_above_hull_meV_per_atom": 0, "magnetic_order": "none"}, "notes_on_the_results": {"notes": ["Relaxing moves the nearest atoms: 3 Se by under 0.01 Å; 3 Sb by 0.09 Å inwards.", "A learned potential (PET-OMat) gave DFT its first guess, and found no other low minimum by pushing the atoms around this vacancy."]}, "run_times": {"this_property": ["The learned potential PET-OMat, relaxations of a supercell with a vacancy (47 atoms, 1 defect position): 37 s on 16 vCPUs (AMD EPYC).", "r²SCAN relaxation in a fixed cell, 2 runs (3×3×3 k-mesh, 4 steps): 39 s (47 atoms) and 40 s (48 atoms) on 16 vCPUs (AMD EPYC).", "r²SCAN single point, 5 runs: from 17 s (12 atoms, 864 k-points) to 2.5 min (47 atoms, 6×6×6 k-mesh) on 16 vCPUs (AMD EPYC), summing to 4.9 min.", "r²SCAN single point (12 atoms, 108 k-points): 11 s on 4 vCPUs (AMD EPYC).", "Together these used 1.8 vCPU-hours.", "Its runs, timed or not, include those on the perfect crystal, but not any shared ones behind its element's energy."]}}